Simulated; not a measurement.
{"molecule": "VO2Cl", "what": "How chlorodioxovanadium ionises, takes up an electron and breaks into ions, in the gas", "formula": "ClO2V", "about": "Each species is calculated as one molecule in vacuum, in its lowest form found. Molecules are chosen to fill series, and some have never been made.", "series": ["The ions of MO2Cl, in the gas", "The ions of VO2X, in the gas", "The ions of VOₙCl, in the gas", "Ions by the loss of O from MO2Cl, in the gas", "Ions by the loss of O from VO2X, in the gas", "Ions by the loss of Cl from MO2Cl, in the gas", "Ions by the loss of X from VO2X, in the gas", "Ions by the loss of Cl from VOₙCl, in the gas"], "method": {"program": "PySCF 2.15.1, with density fitting. Our own code converges most of its orbitals, by direct minimisation, moves the atoms, and does some of its sums in a faster order.", "structures": "Relaxed in ωB97X-D3(BJ) and def2-TZVP (def2-SVP on C and H past 12 atoms), with core potentials beyond Kr, and with diffuse s and p functions for an anion. Differences of its forces gave the harmonic vibrations. Hirshfeld's charges and spins rest on spherical, spin-restricted Hartree–Fock atoms in their ground configurations, with fractional fillings.", "search": "A neutral's shapes, conformers and spins were searched with the learned potential OrbMol-v2, and then with DFT. Each ion was relaxed in its likely spins, first in def2-SVP, from the neutral's structure, from forms that the potential proposed and, with up to 8 atoms, from stretched and bent ones. It's the lowest form that any start reached, even if its bonds changed. Other isomers weren't searched for, and may lie lower.", "energies": "Differences of single points on those structures, with all electrons and scalar relativity (X2C), in x2c-TZVPPall with diffuse s, p and d functions (on H, x2c-TZVPall with a diffuse s). Each electronic state is the lowest found in ωB97X-D3(BJ), and the other methods start from it. Open shells are unrestricted, and so is a singlet where that was found to lower it. The main method is ωB97M-V, whose VV10 term is added after convergence, and B2GP-PLYP is a double hybrid. Each species has the spin that is lowest in ωB97M-V, unless all three other functionals put another lower. PBE0, and r²SCAN more so, tend to spread a hole or an extra electron too widely, which makes such ions too stable. An anion counts only if it holds its electron, in ωB97M-V and at its own structure, since the energy of one that doesn't depends on the basis.", "CCSD(T)": "On BHandHLYP's determinant of the same state, in x2c-QZVPPall with diffuse s to f functions (on H, x2c-TZVPPall with diffuse s and p). The empty orbitals are cut to the natural ones with fillings over about 10⁻⁴, and MP2 adds the rest. The valence is correlated, with the outer core of groups 1 to 12 and the filled d shell of groups 13 and 14. It isn't extrapolated to a complete basis.", "shared_terms": "Every method's value includes the same spin–orbit shift, from two-component X2C with Boettger's screening, in a split-valence basis, with 30% exact and 70% non-collinear Slater exchange, whose spin part is scaled where a transition metal's spin would otherwise change. In tests that scaling itself lowered a state by up to 0.14 eV (2% of an ionisation energy), and which states had it isn't recorded. The shift can also miss much of a degenerate level's lowering, which matters most in small radicals of heavy metals. Adiabatic values and thresholds are for 0 K, with the same unscaled zero-point energies. Vertical ones have none. An affinity is positive where the anion lies below the neutral."}, "checks_against_measurements": ["On 24 measured vertical ionisation energies of transition metals' compounds (d⁰ and d¹⁰ halides and oxides, metallocenes and two carbonyls), ωB97M-V is off by a mean of 0.22 eV (2.3%), which passes the limit of 5% that was set beforehand, as do its trends. It had no case like this one, so this counts as unchecked.", "On 23 measured adiabatic ionisation energies of transition metals' compounds (small oxides, carbonyls, Cp compounds and three monofluorides), ωB97M-V is off by a mean of 0.22 eV (2.9%), which passes the limit of 5% that was set beforehand, as do its trends. It had no case like this one, so this counts as unchecked.", "On 36 measured adiabatic electron affinities of transition metals' compounds (mostly oxides and carbonyls, with only two halides), ωB97M-V is off by a mean of 0.20 eV (9.8%), which passes the limit of 12% that was set beforehand, as do its trends. It had no case like this one, so this counts as unchecked.", "On 14 measured vertical detachment energies (two thirds of them of metal halides' closed-shell anions), ωB97M-V is off by a mean of 0.13 eV (2.7%), but that is too few to judge. It gave no value for 1 more. Its mean signed error is -2.0%, and its largest is 0.22 eV. Its differences between related molecules are 17% off, and 5 of the 5 that are clearly not zero have the right sign. The other methods' mean errors are PBE0-D3(BJ) 11.1% on 14, r²SCAN-D4 15.0% on 14, B2GP-PLYP-D3(BJ) 5.4% on 14, CCSD(T) 1.2% on 14.", "On 16 measured thresholds of dissociative ionisation (of halomethanes, three hydrides and three carbonyls), ωB97M-V is off by a mean of 0.25 eV (2.1%), which passes the limit of 3% that was set beforehand, as do its trends. It had no case like this one, so this counts as unchecked.", "Vertical affinities and the other thresholds have no check of their own."], "check_of_the_search": "120 of these molecules, of up to 25 atoms, were drawn at random and calculated again from other starts, with twice the search. Of 63 main-group ones, 59 kept their ionisation energies and adiabatic affinity within 0.05 eV (about 0.5% of an ionisation energy), and in 1 a value changed by over 0.2 eV or only one search found the ion. Of 57 with a transition metal, 54 kept their ionisation energies and adiabatic affinity within 0.05 eV (about 0.5% of an ionisation energy), and in none a value changed by over 0.2 eV or only one search found the ion.", "check_in_a_second_code": "Psi4 1.11 repeated ωB97M-V's single points for 56 small molecules drawn at random, from its own first guess and with no search for the electronic state. Of 99 adiabatic ionisation energies and affinities, 88 agree within 0.02 eV (about 0.2% of an ionisation energy, or 1% of an affinity), and 9 differ by over 0.1 eV. In 8 of those Psi4's total energies are the higher, as they would be if it stopped in a higher state. The median difference is 0.3 meV. ", "doubts": ["Some of these results are doubtful; see the notes after them."], "ionisation": {"vertical_ionisation_energy": {"eV": {"ωB97M-V": 11.7, "PBE0-D3(BJ)": 11.45, "r²SCAN-D4": 11.24, "B2GP-PLYP-D3(BJ)": 12.66, "CCSD(T)": 11.86}, "agreement": "They agree on its sign, and span 1.42 eV (12% of ωB97M-V's).", "of_which_eV": {"spin–orbit": 0.0}}, "adiabatic_ionisation_energy": {"eV": {"ωB97M-V": 11.2, "PBE0-D3(BJ)": 11.01, "r²SCAN-D4": 10.87, "B2GP-PLYP-D3(BJ)": 12.13, "CCSD(T)": 11.31}, "agreement": "They agree on its sign, and span 1.26 eV (11% of ωB97M-V's).", "of_which_eV": {"zero-point": -0.03, "spin–orbit": 0.0}}, "the_ion's_relaxation_from_the_neutral's_structure_in_ωB97M-V_eV": -0.47, "the_orbital_that_is_emptied_in_ωB97M-V": {"percent_on": {"O 2p": 95}, "rms_radius_Å": 1.6, "without_that_electron_it_is_a": "doublet"}}, "attachment": {"vertical_electron_affinity": {"eV": {"ωB97M-V": 2.81, "PBE0-D3(BJ)": 2.74, "r²SCAN-D4": 2.52, "B2GP-PLYP-D3(BJ)": 1.95, "CCSD(T)": 2.41}, "agreement": "They agree on its sign, and span 0.86 eV (31% of ωB97M-V's).", "of_which_eV": {"spin–orbit": 0.0}}, "adiabatic_electron_affinity": {"eV": {"ωB97M-V": 3.2, "PBE0-D3(BJ)": 3.09, "r²SCAN-D4": 2.88, "B2GP-PLYP-D3(BJ)": 2.41, "CCSD(T)": 2.85}, "agreement": "They agree on its sign, and span 0.79 eV (25% of ωB97M-V's).", "of_which_eV": {"zero-point": 0.03, "spin–orbit": 0.0}}, "anion's_vertical_detachment_energy": {"eV": {"ωB97M-V": 3.52, "PBE0-D3(BJ)": 3.4, "r²SCAN-D4": 3.09, "B2GP-PLYP-D3(BJ)": 2.4, "CCSD(T)": 2.95}, "agreement": "They agree on its sign, and span 1.12 eV (32% of ωB97M-V's).", "of_which_eV": {"spin–orbit": 0.0}}, "the_ion's_relaxation_from_the_neutral's_structure_in_ωB97M-V_eV": -0.36, "the_extra_electron's_orbital_in_the_relaxed_anion_in_ωB97M-V": {"percent_on": {"V 3d": 72, "V 4s": 14, "O 2p": 12}, "rms_radius_Å": 1.2, "without_that_electron_it_is_a": "singlet"}}, "breaking": {"a_threshold_is": "The least energy that an electron has to bring, for two parts at rest in their lowest forms. An ion can appear later than that, since no barrier or rate of breaking is calculated, and attachment happens only at the molecule's resonances, which aren't calculated either. A negative threshold means that the step gives out energy. To break a bond into neutrals or an ion pair, an electron usually has to excite the molecule first, which can take several eV more than the energy given. Only the breaks that are listed were calculated, and another, such as one within a ligand or the loss of H2 or HX, may need less.", "breaks": [{"parts": [{"species": "VOCl", "name": "chlorooxovanadium", "spins": {"VOCl": "triplet", "VOCl⁺": "doublet", "VOCl⁻": "quartet"}, "in_ωB97M-V_eV": {"adiabatic ionisation energy": 8.91, "adiabatic electron affinity": 1.7}}, {"species": "O", "name": "oxygen atom", "spins": {"O": "triplet", "O⁺": "quartet", "O⁻": "doublet"}, "in_ωB97M-V_eV": {"adiabatic ionisation energy": 13.79, "adiabatic electron affinity": 1.47}}], "thresholds": [{"bond dissociation energy at 0 K": "VO2Cl → VOCl + O", "eV": {"ωB97M-V": 4.94, "PBE0-D3(BJ)": 5.04, "r²SCAN-D4": 6.01, "B2GP-PLYP-D3(BJ)": 6.14, "CCSD(T)": 5.81}, "agreement": "They agree on its sign, and span 1.20 eV (24% of ωB97M-V's).", "of_which_eV": {"zero-point": -0.11, "spin–orbit": 0.0}}, {"dissociative ionisation": "e⁻ + VO2Cl → VOCl⁺ + O + 2 e⁻", "eV": {"ωB97M-V": 13.85, "PBE0-D3(BJ)": 13.88, "r²SCAN-D4": 14.43, "B2GP-PLYP-D3(BJ)": 14.69, "CCSD(T)": 14.47}, "agreement": "They agree on its sign, and span 0.84 eV (6% of ωB97M-V's).", "of_which_eV": {"zero-point": -0.09, "spin–orbit": 0.0}, "dissociation_energy_of_VO2Cl⁺_into_these_in_ωB97M-V_eV": 2.65}, {"dissociative ionisation": "e⁻ + VO2Cl → VOCl + O⁺ + 2 e⁻", "eV": {"ωB97M-V": 18.73, "PBE0-D3(BJ)": 18.87, "r²SCAN-D4": 19.69, "B2GP-PLYP-D3(BJ)": 19.79, "CCSD(T)": 19.32}, "agreement": "They agree on its sign, and span 1.06 eV (6% of ωB97M-V's).", "of_which_eV": {"zero-point": -0.11, "spin–orbit": 0.0}, "dissociation_energy_of_VO2Cl⁺_into_these_in_ωB97M-V_eV": 7.53}, {"dissociative attachment": "e⁻ + VO2Cl → VOCl⁻ + O", "eV": {"ωB97M-V": 3.24, "PBE0-D3(BJ)": 3.22, "r²SCAN-D4": 4.04, "B2GP-PLYP-D3(BJ)": 4.49, "CCSD(T)": 4.06}, "agreement": "They agree on its sign, and span 1.27 eV (39% of ωB97M-V's).", "of_which_eV": {"zero-point": -0.13, "spin–orbit": 0.0}, "dissociation_energy_of_VO2Cl⁻_into_these_in_ωB97M-V_eV": 6.44}, {"dissociative attachment": "e⁻ + VO2Cl → VOCl + O⁻", "eV": {"ωB97M-V": 3.47, "PBE0-D3(BJ)": 3.68, "r²SCAN-D4": 4.52, "B2GP-PLYP-D3(BJ)": 4.76, "CCSD(T)": 4.42}, "agreement": "They agree on its sign, and span 1.29 eV (37% of ωB97M-V's).", "of_which_eV": {"zero-point": -0.11, "spin–orbit": 0.0}, "dissociation_energy_of_VO2Cl⁻_into_these_in_ωB97M-V_eV": 6.66}, {"ion pair": "e⁻ + VO2Cl → VOCl⁺ + O⁻ + e⁻", "eV": {"ωB97M-V": 12.38, "PBE0-D3(BJ)": 12.52, "r²SCAN-D4": 12.94, "B2GP-PLYP-D3(BJ)": 13.31, "CCSD(T)": 13.08}, "agreement": "They agree on its sign, and span 0.93 eV (8% of ωB97M-V's).", "of_which_eV": {"zero-point": -0.09, "spin–orbit": 0.0}}]}, {"parts": [{"species": "VO2", "name": "vanadium dioxide", "spins": {"VO2": "doublet", "VO2⁺": "singlet", "VO2⁻": "triplet"}, "in_ωB97M-V_eV": {"adiabatic ionisation energy": 8.77, "adiabatic electron affinity": 1.93}}, {"species": "Cl", "name": "chlorine atom", "spins": {"Cl": "doublet", "Cl⁺": "triplet", "Cl⁻": "singlet"}, "in_ωB97M-V_eV": {"adiabatic ionisation energy": 12.99, "adiabatic electron affinity": 3.59}}], "thresholds": [{"bond dissociation energy at 0 K": "VO2Cl → VO2 + Cl", "eV": {"ωB97M-V": 4.11, "PBE0-D3(BJ)": 4.17, "r²SCAN-D4": 4.48, "B2GP-PLYP-D3(BJ)": 4.82, "CCSD(T)": 4.54}, "agreement": "They agree on its sign, and span 0.71 eV (17% of ωB97M-V's).", "of_which_eV": {"zero-point": -0.06, "spin–orbit": -0.04}}, {"dissociative ionisation": "e⁻ + VO2Cl → VO2⁺ + Cl + 2 e⁻", "eV": {"ωB97M-V": 12.88, "PBE0-D3(BJ)": 12.94, "r²SCAN-D4": 13.03, "B2GP-PLYP-D3(BJ)": 12.6, "CCSD(T)": 12.82}, "agreement": "They agree on its sign, and span 0.43 eV (3% of ωB97M-V's).", "of_which_eV": {"zero-point": -0.04, "spin–orbit": -0.04}, "dissociation_energy_of_VO2Cl⁺_into_these_in_ωB97M-V_eV": 1.68}, {"dissociative ionisation": "e⁻ + VO2Cl → VO2 + Cl⁺ + 2 e⁻", "eV": {"ωB97M-V": 17.1, "PBE0-D3(BJ)": 17.14, "r²SCAN-D4": 17.5, "B2GP-PLYP-D3(BJ)": 17.7, "CCSD(T)": 17.44}, "agreement": "They agree on its sign, and span 0.60 eV (4% of ωB97M-V's).", "of_which_eV": {"zero-point": -0.06, "spin–orbit": -0.01}, "dissociation_energy_of_VO2Cl⁺_into_these_in_ωB97M-V_eV": 5.9}, {"dissociative attachment": "e⁻ + VO2Cl → VO2⁻ + Cl", "eV": {"ωB97M-V": 2.18, "PBE0-D3(BJ)": 2.18, "r²SCAN-D4": 2.49, "B2GP-PLYP-D3(BJ)": 3.06, "CCSD(T)": 2.62}, "agreement": "They agree on its sign, and span 0.88 eV (40% of ωB97M-V's).", "of_which_eV": {"zero-point": -0.08, "spin–orbit": -0.04}, "dissociation_energy_of_VO2Cl⁻_into_these_in_ωB97M-V_eV": 5.38}, {"dissociative attachment": "e⁻ + VO2Cl → VO2 + Cl⁻", "eV": {"ωB97M-V": 0.53, "PBE0-D3(BJ)": 0.65, "r²SCAN-D4": 0.91, "B2GP-PLYP-D3(BJ)": 1.31, "CCSD(T)": 1.01}, "agreement": "They agree on its sign, and span 0.78 eV (147% of ωB97M-V's).", "of_which_eV": {"zero-point": -0.06, "spin–orbit": 0.0}, "dissociation_energy_of_VO2Cl⁻_into_these_in_ωB97M-V_eV": 3.72}, {"ion pair": "e⁻ + VO2Cl → VO2⁺ + Cl⁻ + e⁻", "eV": {"ωB97M-V": 9.29, "PBE0-D3(BJ)": 9.42, "r²SCAN-D4": 9.46, "B2GP-PLYP-D3(BJ)": 9.09, "CCSD(T)": 9.3}, "agreement": "They agree on its sign, and span 0.37 eV (4% of ωB97M-V's).", "of_which_eV": {"zero-point": -0.04, "spin–orbit": 0.0}}]}], "notes": ["In ωB97M-V the lowest dissociative ionisation here is e⁻ + VO2Cl → VO2⁺ + Cl + 2 e⁻, at 12.88 eV. It's the lowest in the other methods too.", "In ωB97M-V the lowest dissociative attachment here is e⁻ + VO2Cl → VO2 + Cl⁻, at 0.53 eV. It's the lowest in the other methods too."]}, "structures": [{"species": "VO2Cl", "spin": "singlet", "starts_relaxed": {"by the learned potential": 16, "by DFT": 5}, "in_ωB97X-D3(BJ)": {"parts": [{"part": "V", "count": 1, "Hirshfeld_charge_e": 0.75}, {"part": "O", "count": 2, "distances_Å": {"V–O": 1.563}, "Hirshfeld_charge_e": -0.29}, {"part": "Cl", "count": 1, "distances_Å": {"V–Cl": 2.181}, "Hirshfeld_charge_e": -0.17}], "angles_degrees": {"Cl–V–O": [121], "O–V–O": [110]}, "zero_point_energy_eV": 0.212, "harmonic_wavenumbers_cm⁻¹": "105 189 348 517 1123 1140", "atoms_Å": "V 0.000 0.000 0.000; O -1.094 -0.829 -0.746; O 1.311 -0.837 0.152; Cl -0.560 1.470 1.510"}}, {"species": "VO2Cl⁺", "spin": "doublet", "⟨S²⟩_in_ωB97M-V": 0.81, "starts_relaxed": {"by the learned potential": 20, "by DFT": 9}, "in_ωB97X-D3(BJ)": {"parts": [{"part": "V", "count": 1, "Hirshfeld_charge_e": 0.96, "Hirshfeld_spin": -0.26}, {"part": "O", "count": 1, "distances_Å": {"V–O": 1.532}, "Hirshfeld_charge_e": -0.07, "Hirshfeld_spin": 0.32}, {"part": "O", "count": 1, "distances_Å": {"V–O": 1.684}, "Hirshfeld_charge_e": 0.01, "Hirshfeld_spin": 0.92}, {"part": "Cl", "count": 1, "distances_Å": {"V–Cl": 2.071}, "Hirshfeld_charge_e": 0.1, "Hirshfeld_spin": 0.03}], "angles_degrees": {"Cl–V–O": [111, 112], "O–V–O": [100]}, "zero_point_energy_eV": 0.184, "harmonic_wavenumbers_cm⁻¹": "174 222 256 556 665 1098", "atoms_Å": "V 0.000 0.000 0.000; O -1.061 -0.981 -0.509; O 1.262 -1.071 0.311; Cl -0.624 0.965 1.723"}}, {"species": "VO2Cl⁻", "spin": "doublet", "⟨S²⟩_in_ωB97M-V": 0.76, "starts_relaxed": {"by the learned potential": 20, "by DFT": 8}, "in_ωB97X-D3(BJ)": {"parts": [{"part": "V", "count": 1, "Hirshfeld_charge_e": 0.34, "Hirshfeld_spin": 1.03}, {"part": "O", "count": 2, "distances_Å": {"V–O": 1.624}, "Hirshfeld_charge_e": -0.49, "Hirshfeld_spin": -0.02}, {"part": "Cl", "count": 1, "distances_Å": {"V–Cl": 2.295}, "Hirshfeld_charge_e": -0.36, "Hirshfeld_spin": 0.01}], "angles_degrees": {"Cl–V–O": [121], "O–V–O": [118]}, "zero_point_energy_eV": 0.184, "harmonic_wavenumbers_cm⁻¹": "118 165 276 410 986 1018", "atoms_Å": "V 0.000 0.000 0.000; O -1.092 -0.567 -1.059; O 1.504 -0.609 -0.065; Cl -0.560 1.607 1.539"}}], "notes_on_the_results": {"doubts": ["ωB97M-V is 0.95 eV from CCSD(T) for e⁻ + VO2Cl → VOCl + O⁻ (and over 0.35 eV for the vertical electron affinity, the anion's vertical detachment energy and 8 more thresholds), so the main value is unsure.", "CCSD(T) is unsure, since its triples move it by 1.51 eV for e⁻ + VO2Cl → VOCl⁻ + O (and over 0.6 eV for the vertical electron affinity, the anion's vertical detachment energy and 8 more thresholds).", "The double hybrid lies 0.96 eV outside the other functionals' range for the vertical ionisation energy (and over 0.6 eV for the anion's vertical detachment energy and the adiabatic ionisation energy). Either side may be wrong, as where one determinant describes a species badly.", "In the reference determinant of CCSD(T), VO2Cl⁺ is a mixture of spins (⟨S²⟩ is 0.93, against 0.75 for a pure doublet), which makes CCSD(T) and B2GP-PLYP-D3(BJ) less sure.", "In r²SCAN-D4, VOCl⁺ slid away from the electronic state that it started in.", "In the reference determinant of CCSD(T), VO2Cl⁺ at the neutral's structure is a mixture of spins (⟨S²⟩ is 0.96, against 0.75 for a pure doublet), which makes CCSD(T) and B2GP-PLYP-D3(BJ) less sure."]}, "run_times": ["search over shapes, conformers and spins, with the learned potential OrbMol-v2, 3 runs (3 to 4 atoms): 11 to 14 s each on 4 vCPUs (AMD EPYC, Intel Xeon).", "ωB97X-D3(BJ) relaxations of a neutral species, with its vibrations, and its single points in four functionals and with spin–orbit coupling, and its ions at that structure, its Hartree–Fock orbitals and its dipole in small fields, in PySCF, 5 runs (1 to 4 atoms): 20 to 478 s each on 4 vCPUs (AMD EPYC).", "CCSD(T) in a quadruple-zeta basis, in PySCF, 12 runs (3 to 4 atoms): 31 to 763 s each on 8 vCPUs (AMD EPYC, Intel Xeon).", "search over the ions' shapes, conformers and spins, with the learned potential OrbMol-v2, 3 runs (3 to 4 atoms): 18 to 20 s each on 4 vCPUs (AMD EPYC, Intel Xeon).", "ωB97X-D3(BJ) relaxations of a cation, with its vibrations, and its single points in four functionals and with spin–orbit coupling, in PySCF, 5 runs (1 to 4 atoms): 7 to 789 s each on 4 vCPUs (AMD EPYC).", "ωB97X-D3(BJ) relaxations of an anion, with its vibrations, and its single points in four functionals and with spin–orbit coupling, in PySCF, 5 runs (1 to 4 atoms): 10 to 523 s each on 4 vCPUs (AMD EPYC).", "CCSD(T) in a quadruple-zeta basis, in PySCF, 6 runs (1 atoms): 5 to 10 s each on 4 vCPUs (AMD EPYC)."]}